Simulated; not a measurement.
{"title": "HBr splitting its H–Br bond, from starts over W and N, on bare tetragonal W₂N(001), of the β-Mo₂N type", "sort": "an etchant's dissociation", "process": "chemical etching, by neutral molecules or atoms in a vacuum, with no ions, light or solvent", "equation": "the surface + HBr(g) → Br (on 2 W) + H (on 1 W)", "notation": "A star marks an atom that is bound to the rest of the solid, a dot a dangling bond, and (g) one molecule or atom in the gas.", "surface": "bare tetragonal W₂N(001), of the β-Mo₂N type.", "molecules": ["HBr, hydrogen bromide"], "series": [{"series": "A molecule parts over two of the surface's atoms (the proton's relay: none; the surface: bare tetragonal W₂N(001), of the β-Mo₂N type; the atoms to which its halves are drawn: W and N)", "what_changes": "the etchant", "here": "HBr"}, {"series": "A molecule parts over two of the surface's atoms (the etchant: HBr; the proton's relay: none; the atoms to which its halves are drawn: a cation and N)", "what_changes": "the surface and its site", "here": "bare tetragonal W₂N(001), of the β-Mo₂N type; W and N"}], "method": {"slab": "The slab was cut from the bulk crystal, with 4 atomic layers. The lowest 2 are held at the bulk's places. The best arrangements from annealing with the learned potential PET-MAD-S were at most 0.01 eV lower in DFT. For this record DFT relaxed all but the 48 held atoms of the slab's 96 (W₆₄N₃₂), in a periodic cell of 12.10 by 12.10 Å at 90° (1.46 nm²) that is 22.5 Å high.", "dft": "Plane-wave PAW DFT, with a cutoff of 510 eV (around which the plane waves fade out), a 3×3 mesh of k-points centred on Γ, Gaussian smearing of 0.2 eV and a dipole correction. Each gas is one molecule in a box, at the same cutoff. Structures were converged on r²SCAN+rVV10's own forces, to 0.03 eV/Å unless a doubt says otherwise, by our optimiser, in which a learned potential only chooses the next point. Each energy is then a single point with a search for lower electronic states, magnetic ones included. The values in rev-vdW-DF2 and RPBE are such single points on r²SCAN+rVV10's structures, and not those methods' own minima or saddles. RPBE has no dispersion term, so can put a state that dispersion binds, as it does a large adsorbed molecule, far too high.", "search": "Paths were searched with the potential PET-MAD (PET-MAD-S 1.6, learned from r²SCAN without spin), with D3(BJ) added. From 4 choices of reacting atoms it relaxed 112 poses with the bonds half made, tried to climb from 22 of them to saddles, and drove the bonds from 10 other starts, and found 10 paths, repeats included. One of the lowest paths was then tried in DFT. A lower path, or another reaction altogether, may exist. Any barrier between the gas and the path's start wasn't searched for in DFT. Beside those counts, a second search from 40 new starts, with another learned potential, offered DFT two further paths.", "zero_point_terms": "They are harmonic, from the vibrations of 10 atoms at and around the reacting bonds, with all the others held.", "warnings": "The optimiser's points go through the program's interface for dynamics, which can warn of a trajectory's energy whenever the search jumps to an unrelated structure. A real change of electronic state at a given structure shows against its single point, and is then listed as a doubt."}, "known_errors": ["This sort of step hasn't been checked against measurements. Where 17 saddles from the same search were set against experiments, mostly for small molecules on silicon and metals, r²SCAN+rVV10's energy from the gas was off by 0.38 eV on average (70% of their mean size), and too low in 16. In a related check of 14 measured bonds of H, O, Cl and I atoms to metals, r²SCAN+rVV10 overbound by a mean 12% (28% in the four with a halogen), where RPBE erred by 5%.", "In a random 44 steps with a whole barrier, a harder search from another seed moved that by a mean 0.04 eV (3%), and lowered no highest saddle by over 0.05 eV, but in two it found only a barrier 0.3 or 0.5 eV (5 or 48%) higher. Of eight with a partial or stray path, it lowered one by 1.05 eV (75% of those barriers' mean). Of 11 with no barrier, it gave a saddle in one. ", "Energies are electronic ones, extrapolated to no smearing, with no zero-point, thermal or entropy terms and no spin–orbit coupling. They hold for this slab and coverage, and the slab's size wasn't varied for this case."], "doubts": ["This ordered crystal is a model of the cubic phase, whose N atoms are disordered."], "reacting_bonds": {"mechanism_searched": "The molecule's Br is drawn towards W, but may end elsewhere. Its H is drawn towards N, but may end elsewhere.", "site_and_mechanism": "over two bonded atoms", "bonds_to_break": ["Br97–H98"], "pairs_that_the_search_drew_together": ["W89–Br97", "N84–H98"]}, "outcome": "No barrier was found along this path. DFT followed it downhill to the reacted state. It starts 0.22 eV below the reactants apart, with the gas's nearest atom 3.0 Å from one of the surface's.", "values": [{"quantity": "barrier from the path's start to its end", "definition": "No saddle was found, in r²SCAN+rVV10. The other methods didn't test that.", "eV": {"r²SCAN+rVV10": 0.0}}, {"quantity": "reaction energy", "definition": "The energy of the path's end less that of the reactants apart. It's negative where the step releases energy. The product is the minimum in which this path ends, and may not be the lowest.", "eV": {"r²SCAN+rVV10": -3.16, "rev-vdW-DF2": -2.73, "RPBE": -2.13}, "agreement": "The slab's 2 methods with dispersion agree on the sign, and span 0.43 eV, or 14% of r²SCAN+rVV10's value. RPBE, without dispersion, has the same sign as r²SCAN+rVV10.", "zero_point_term_to_add_eV": {"r²SCAN+rVV10": 0.07}}], "notes": ["In rev-vdW-DF2 the atoms' moments differ much from r²SCAN+rVV10's in the surface before the step and the path's end.", "In RPBE the atoms' moments differ much from r²SCAN+rVV10's in the surface before the step and the path's end."], "states": {"about": "All of these are r²SCAN+rVV10's, unless a key names another method. An atom's number is its place in the cell, and a bonded neighbour is any atom within about 1.3 times the sum of the covalent radii, which at a saddle can be a mere contact. Energies count from the surface before the step, with any arriving gas far away. Stiff vibrations are the harmonic ones above 1300 cm⁻¹, of the atoms around the reacting bonds alone. Atoms' moments are Hirshfeld's. Where a molecule has no bound empty level, its LUMO is a state of its box. A d band's centre is taken from 10 eV below the Fermi level to 5 eV above. The dipole is the whole cell's, and is positive where its positive end is on top.", "in_order": [{"state": "the surface before the step", "is": "a minimum", "bonded_neighbours_Å": {"N84": "W96 2.16, W89 2.16, W75 2.17, W80 2.17, W51 2.21", "W89": "N60 2.01, N85 2.15, N84 2.16"}, "bader_charges_e": {"N84": -1.61, "W89": 1.0}, "moments_muB": {"cell": 0.0, "N84": 0.0, "W89": 0.01}, "work_function_eV": 3.89, "d_band_centres_from_the_fermi_level_eV": {"W89": -0.7}, "cell's_moment_by_method_muB": {"r²SCAN+rVV10": 0.0, "rev-vdW-DF2": 0.0, "RPBE": 0.0}, "dipole_e_Å": 0.44}, {"state": "the arriving gas", "is": "a molecule of HBr", "lengths_Å": {"Br97–H98": 1.42}, "stiff_vibrations_per_cm": [2637], "bonded_neighbours_Å": {"Br97": "H98 1.42", "H98": "Br97 1.42"}, "bader_charges_e": {"Br97": -0.13, "H98": 0.13}, "homo_lumo_gap_eV": {"r²SCAN+rVV10": 6.8}}, {"state": "the path's start", "is": "no minimum, but the point from which DFT's free relaxation began, as the potential's search placed it", "energy_eV": -0.22, "lengths_Å": {"Br97–H98": 1.42, "W89–Br97": 4.21, "N84–H98": 2.99}}, {"state": "the path's end", "is": "a minimum", "energy_eV": -3.16, "lengths_Å": {"Br97–H98": 3.85, "W89–Br97": 2.68, "N84–H98": 2.6}, "stiff_vibrations_per_cm": [1847], "bonded_neighbours_Å": {"N84": "W80 2.09, W51 2.09, W75 2.12, W96 2.23, W89 2.27", "W89": "N60 2.05, N85 2.12, N84 2.27, Br97 2.68", "Br97": "W89 2.68, W75 2.76", "H98": "W80 1.73"}, "bader_charges_e": {"N84": -1.57, "W89": 1.15, "Br97": -0.57, "H98": -0.39, "sum over the atoms from the gas": -0.96}, "moments_muB": {"cell": -0.18, "N84": 0.0, "W89": 0.01, "Br97": 0.0, "H98": 0.0}, "work_function_eV": 4.11, "dipole_e_Å": 0.25, "other_bonds_since_the_reactants": "W75–Br97 and W80–H98 formed"}]}, "structures": {"about": "Positions in Å of the reacting groups and the atoms that hold them, with the vacuum along +z. The minima and saddles are r²SCAN+rVV10's. The slab is periodic in its plane, so two bonded atoms may be printed a cell apart.", "the path's start": "W51 3.02 9.08 10.14; N60 4.53 10.59 10.08; W75 4.53 7.56 11.98; W80 1.51 10.59 11.98; N84 3.02 9.08 12.36; N85 6.05 12.11 12.35; W89 4.54 10.59 12.09; W96 1.51 7.57 12.09; Br97 4.40 9.84 16.23; H98 3.40 9.41 15.31", "the path's end": "W51 3.02 9.07 10.01; N60 4.52 10.58 10.07; W75 4.54 7.65 11.99; W80 1.51 10.57 11.99; N84 2.98 9.08 12.10; N85 6.10 12.14 12.39; W89 4.68 10.60 12.12; W96 1.44 7.47 12.07; Br97 5.06 9.08 14.29; H98 1.52 10.50 13.72"}, "run_times": ["search for the step's paths with the learned potential PET-MAD and D3(BJ) (98 atoms): 1,268 s on 16 vCPUs (AMD EPYC).", "starts for a second search with the learned potential PET-MAD and D3(BJ) (98 atoms): 237 s on 8 vCPUs (AMD EPYC).", "searches for saddles and their ends with a learned potential, and not DFT (98 atoms): 40 s on one shared H100.", "single points on a second search's paths with the learned potential PET-MAD and D3(BJ) (98 atoms): 130 s on 4 vCPUs (AMD EPYC).", "r²SCAN+rVV10 relaxation, with the learned potential PET-MAD choosing the steps (96 atoms): 305 s on 16 vCPUs (Intel Xeon 6975P-C).", "r²SCAN+rVV10 single point, with a search for lower electronic states (96 atoms): 2,916 s on 16 vCPUs (AMD EPYC).", "r²SCAN+rVV10 relaxation of a molecule in the DFT code, with the learned potential PET-MAD choosing the steps (2 atoms): 11 s on 8 vCPUs (AMD EPYC).", "r²SCAN+rVV10 single point of a molecule in the DFT code, with a search for lower electronic states (2 atoms): 13 s on 8 vCPUs (AMD EPYC).", "r²SCAN+rVV10 search for saddles and their ends in the DFT code, with the learned potential PET-MAD choosing the steps (98 atoms): 4,874 s on 32 vCPUs (AMD EPYC).", "r²SCAN+rVV10 single point, with a search for lower electronic states, 3 runs (98 atoms): 1,739 to 3,634 s each on 32 vCPUs (AMD EPYC, Intel Xeon).", "r²SCAN+rVV10 relaxation, with the learned potential PET-MAD choosing the steps (98 atoms): 3,723 s on 32 vCPUs (AMD EPYC).", "rev-vdW-DF2 single point of a molecule in the DFT code, with a search for lower electronic states (2 atoms): 11 s on 8 vCPUs (AMD EPYC).", "RPBE single point of a molecule in the DFT code, with a search for lower electronic states (2 atoms): 6 s on 8 vCPUs (AMD EPYC).", "rev-vdW-DF2 single point, with a search for lower electronic states, 2 runs (96 to 98 atoms): 428 to 1,423 s each on 32 vCPUs (Intel Xeon).", "RPBE single point, with a search for lower electronic states, 2 runs (96 to 98 atoms): 340 to 982 s each on 32 vCPUs (AMD EPYC, Intel Xeon).", "r²SCAN+rVV10 force constants by finite differences in the DFT code (98 atoms): 6,048 s on 32 vCPUs (Intel Xeon).", "r²SCAN+rVV10 force constants by finite differences in the DFT code (2 atoms): 19 s on 8 vCPUs (AMD EPYC).", "r²SCAN+rVV10 force constants by finite differences in the DFT code (96 atoms): 2,044 s on 16 vCPUs (AMD EPYC)."]}